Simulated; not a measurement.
{"formula": "AuSbOS", "space_group": "P2_1", "property": "spin–orbit splittings at the band edges", "method": {"name": "r²SCAN with spin–orbit coupling", "program": "dft", "known_error": "In our tests on 11 semiconductors with no atom heavier than tellurium, r²SCAN's split-off energies were typically 5% under the measured ones (in Carrier and Wei, arXiv:cond-mat/0403409), while its gaps are usually too narrow, and its spin splittings have had only one test against measurement (Sakano et al., arXiv:1205.3005)."}, "notes": ["The bands, and so the gap, were made self-consistent with spin–orbit coupling, with no atom moved.", "Coordinates of k are in the reciprocal axes of the conventional cell.", "The remaining notes are on the crystal's structure and ground state.", "In our tests on compounds of Rh, Ir, Pd, Pt or Au with oxygen or a halogen, the gap in r²SCAN was typically 30 to 50% narrower than HSE06's, which may itself be too wide.", "With spin–orbit coupling a gap in r²SCAN is usually too narrow, so it needn't be nearer the real one than the gap without."], "caution": "The crystal's structure or ground state is in some doubt; see the notes after the results.", "values": {"r²SCAN_gap_without_the_coupling_eV": 2.24, "r²SCAN_gap_with_the_coupling_eV": 2.08, "valence_top_at": "near k = (0, 0.17, 0)", "conduction_bottom_at": "near k = (0.04, 0, 0.29)", "valence_spin_splitting_meV": 59, "conduction_spin_splitting_meV": 15}, "structure": {"cell": {"a": 6.814, "b": 4.277, "c": 13.51, "beta": 102.5}, "sites": [["Au", "2a", 0.0589, 0, 0.1747], ["Au", "2a", 0.3298, 0.2059, -0.0047], ["Sb", "2a", 0.0282, 0.2358, 0.4083], ["Sb", "2a", 0.4317, 0.3714, 0.7138], ["O", "2a", 0.0142, 0.2018, 0.5553], ["O", "2a", 0.2629, 0.7151, 0.6438], ["S", "2a", 0.2046, 0.1693, 0.8225], ["S", "2a", 0.3538, 0.2556, 0.1675]], "relaxed_in": "r²SCAN", "starting_structure": "a calculated one from the Open Quantum Materials Database"}, "ground_state": {"method": "r²SCAN", "program": "dft", "energy_above_hull_meV_per_atom": 49, "magnetic_order": "none"}, "notes_on_the_results": {"notes": ["Without the coupling, neither edge is a threefold level that lies clear of the other bands, so no split-off energy is given.", "Spins at the valence edge: the band's two branches lie 59 meV apart, with their spins along [0 1 0]. The edge is a valley away from the k-points at which time reversal makes them meet, so it has no linear coefficient. Of such points the band comes nearest to the edge at Γ, 20 meV lower, near which its branches part by 2αk, with α of 0.09 eV Å along [0 1 0], 0.07 roughly along [0 0 1], and next to nothing at right angles to both.", "Spins at the conduction edge: the band's two branches lie 15 meV apart. The edge lies 0.099 Å⁻¹ from the zone-boundary point k = (0, 0, 0.5), where time reversal makes them meet, and 18 meV lower than the band there. That is more than the splitting, so the edge has been moved by something else, and no linear coefficient describes it. Close to that point the band's branches part by 2αk, with α of 0.12 eV Å along [2 0 −1] and under 0.05 across it, which doesn't count as the edge's.", "The remaining notes are on the crystal's structure and ground state.", "The crystal's relaxation moved far from the starting structure."]}, "run_times": {"this_property": ["r²SCAN+SOC single point with band energies (16 atoms, 36 k-points, with a search for the band edges over many further k-points): 99 s on 16 vCPUs (AMD EPYC)."]}}